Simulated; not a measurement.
{"formula": "La2Bi4O9", "space_group": "P-3c1", "property": "infrared spectrum", "method": {"name": "r²SCAN, from the harmonic vibrations at Γ and the Born charges", "program": "dft", "known_error": "In our tests of r²SCAN on 200 measured infrared and Raman lines of 41 crystals, half of the frequencies were within 1.6% and nine in ten within 7%, soft ones worst, but no intensity was compared with a measurement."}, "notes": ["By symmetry, the optical modes are 7A1g + 15Eg, seen in Raman spectra alone; 7A2u + 14Eu, seen in infrared spectra alone; and 7A1u + 8A2g, seen in neither.", "Only a few kinds of bond are examined in naming a mode's motion, so it may also stretch others.", "The lines are at their harmonic, transverse frequencies, and a negative one is imaginary. Stability away from Γ wasn't calculated. Intensities are areas, averaged over directions and for a mole of the formula as it's written. A relative one has the largest as 100, and is null where symmetry forbids the line. Brackets give the direction of the field that is absorbed. Only the main shares of the kinetic energy are given.", "The values leave out spin–orbit coupling.", "The remaining notes are on the crystal's structure and ground state.", "With spin–orbit coupling a gap in r²SCAN is usually too narrow, so it needn't be nearer the real one than the gap without."], "caution": "The crystal's structure or ground state is in some doubt; see the notes after the results.", "structure": {"cell": {"a": 6.259, "c": 14.813}, "sites": [["La", "4c", 0, 0, 0.1339], ["Bi", "4d", "1/3", "2/3", 0.0263], ["Bi", "4d", "1/3", "2/3", 0.3062], ["O", "6f", 0.2822, 0, 0.25], ["O", "12g", 0.0901, 0.3944, 0.9251]], "relaxed_in": "r²SCAN", "starting_structure": "a calculated one from the Alexandria database"}, "values": {"infrared_active_lines": 21, "strongest_line_cm-1": null, "as_calculated_for_the_unstable_structure": {"strongest_line_cm-1": 177, "its_intensity_km_per_mol": 6017, "total_intensity_km_per_mol": 16874, "highest_polar_longitudinal_frequency_cm-1": 585, "lines": [{"frequency_cm-1": -35, "symmetry": "A2u (∥ c)", "relative_intensity": 16, "raman_active": false, "kinetic_energy": "O 63%, La 20%, Bi 16%"}, {"frequency_cm-1": 19, "symmetry": "Eg", "relative_intensity": null, "raman_active": true, "kinetic_energy": "Bi 80%, O 18%"}, {"frequency_cm-1": 32, "symmetry": "Eu (⊥ c)", "relative_intensity": 1, "raman_active": false, "kinetic_energy": "Bi 86%"}, {"frequency_cm-1": 41, "symmetry": "A1u", "relative_intensity": null, "raman_active": false, "kinetic_energy": "Bi 86%"}, {"frequency_cm-1": 43, "symmetry": "A2g", "relative_intensity": null, "raman_active": false, "kinetic_energy": "Bi 71%, La 17%"}, {"frequency_cm-1": 47, "symmetry": "Eu (⊥ c)", "relative_intensity": 0, "raman_active": false, "kinetic_energy": "Bi 89%"}, {"frequency_cm-1": 48, "symmetry": "Eg", "relative_intensity": null, "raman_active": true, "kinetic_energy": "Bi 54%, La 34%"}, {"frequency_cm-1": 72, "symmetry": "A1g", "relative_intensity": null, "raman_active": true, "kinetic_energy": "Bi 96%"}, {"frequency_cm-1": 73, "symmetry": "Eg", "relative_intensity": null, "raman_active": true, "kinetic_energy": "Bi 64%, O 31%"}, {"frequency_cm-1": 83, "symmetry": "A2u (∥ c)", "relative_intensity": 6, "raman_active": false, "kinetic_energy": "La 47%, Bi 40%"}, {"frequency_cm-1": 87, "symmetry": "Eu (⊥ c)", "relative_intensity": 12, "raman_active": false, "kinetic_energy": "Bi 73%, La 19%"}, {"frequency_cm-1": 100, "symmetry": "Eg", "relative_intensity": null, "raman_active": true, "kinetic_energy": "La 54%, Bi 38%"}, {"frequency_cm-1": 102, "symmetry": "A2g", "relative_intensity": null, "raman_active": false, "kinetic_energy": "La 72%, Bi 26%"}, {"frequency_cm-1": 129, "symmetry": "Eu (⊥ c)", "relative_intensity": 31, "raman_active": false, "kinetic_energy": "La 43%, Bi 32%, O 24%"}, {"frequency_cm-1": 133, "symmetry": "Eg", "relative_intensity": null, "raman_active": true, "kinetic_energy": "Bi 62%, La 26%"}, {"frequency_cm-1": 134, "symmetry": "A1u", "relative_intensity": null, "raman_active": false, "kinetic_energy": "Bi 58%, La 37%"}, {"frequency_cm-1": 139, "symmetry": "A1g", "relative_intensity": null, "raman_active": true, "kinetic_energy": "Bi 74%, La 26%"}, {"frequency_cm-1": 145, "symmetry": "A2g", "relative_intensity": null, "raman_active": false, "kinetic_energy": "Bi 90%"}, {"frequency_cm-1": 149, "symmetry": "Eg", "relative_intensity": null, "raman_active": true, "kinetic_energy": "Bi 60%, O 29%"}, {"frequency_cm-1": 161, "symmetry": "Eg", "relative_intensity": null, "raman_active": true, "kinetic_energy": "La 40%, O 37%, Bi 24%"}, {"frequency_cm-1": 163, "symmetry": "Eu (⊥ c)", "relative_intensity": 2, "raman_active": false, "kinetic_energy": "La 61%, Bi 29%"}, {"frequency_cm-1": 174, "symmetry": "A1u", "relative_intensity": null, "raman_active": false, "kinetic_energy": "La 56%, Bi 29%, O 15%"}, {"frequency_cm-1": 177, "symmetry": "Eu (⊥ c)", "relative_intensity": 100, "raman_active": false, "kinetic_energy": "O 58%, La 34%"}, {"frequency_cm-1": 181, "symmetry": "A1g", "relative_intensity": null, "raman_active": true, "kinetic_energy": "La 58%, Bi 23%, O 19%"}, {"frequency_cm-1": 184, "symmetry": "A2u (∥ c)", "relative_intensity": 17, "raman_active": false, "kinetic_energy": "Bi 62%, O 38%"}, {"frequency_cm-1": 187, "symmetry": "A2g", "relative_intensity": null, "raman_active": false, "kinetic_energy": "O 94%"}, {"frequency_cm-1": 191, "symmetry": "Eu (⊥ c)", "relative_intensity": 1, "raman_active": false, "kinetic_energy": "O 91%", "motion": "stretches Bi–O"}, {"frequency_cm-1": 191, "symmetry": "Eg", "relative_intensity": null, "raman_active": true, "kinetic_energy": "O 67%, La 25%"}, {"frequency_cm-1": 214, "symmetry": "A1g", "relative_intensity": null, "raman_active": true, "kinetic_energy": "O 82%"}, {"frequency_cm-1": 220, "symmetry": "A2u (∥ c)", "relative_intensity": 30, "raman_active": false, "kinetic_energy": "O 83%"}, {"frequency_cm-1": 225, "symmetry": "Eu (⊥ c)", "relative_intensity": 5, "raman_active": false, "kinetic_energy": "O 97%"}, {"frequency_cm-1": 227, "symmetry": "A1u", "relative_intensity": null, "raman_active": false, "kinetic_energy": "O 75%, Bi 20%"}, {"frequency_cm-1": 232, "symmetry": "A2g", "relative_intensity": null, "raman_active": false, "kinetic_energy": "O 98%", "motion": "stretches Bi–O"}, {"frequency_cm-1": 241, "symmetry": "Eg", "relative_intensity": null, "raman_active": true, "kinetic_energy": "O 98%"}, {"frequency_cm-1": 259, "symmetry": "Eu (⊥ c)", "relative_intensity": 0, "raman_active": false, "kinetic_energy": "O 94%", "motion": "stretches Bi–O"}, {"frequency_cm-1": 268, "symmetry": "Eg", "relative_intensity": null, "raman_active": true, "kinetic_energy": "O 98%", "motion": "stretches Bi–O"}, {"frequency_cm-1": 286, "symmetry": "Eu (⊥ c)", "relative_intensity": 9, "raman_active": false, "kinetic_energy": "O 98%"}, {"frequency_cm-1": 300, "symmetry": "Eg", "relative_intensity": null, "raman_active": true, "kinetic_energy": "O 99%", "motion": "stretches Bi–O"}, {"frequency_cm-1": 304, "symmetry": "Eu (⊥ c)", "relative_intensity": 0, "raman_active": false, "kinetic_energy": "O 99%", "motion": "stretches Bi–O"}, {"frequency_cm-1": 307, "symmetry": "A2u (∥ c)", "relative_intensity": 10, "raman_active": false, "kinetic_energy": "O 95%"}, {"frequency_cm-1": 315, "symmetry": "Eg", "relative_intensity": null, "raman_active": true, "kinetic_energy": "O 97%", "motion": "stretches Bi–O"}, {"frequency_cm-1": 321, "symmetry": "Eg", "relative_intensity": null, "raman_active": true, "kinetic_energy": "O 98%", "motion": "stretches Bi–O"}, {"frequency_cm-1": 321, "symmetry": "Eu (⊥ c)", "relative_intensity": 6, "raman_active": false, "kinetic_energy": "O 99%", "motion": "stretches Bi–O"}, {"frequency_cm-1": 332, "symmetry": "A1g", "relative_intensity": null, "raman_active": true, "kinetic_energy": "O 100%", "motion": "stretches Bi–O"}, {"frequency_cm-1": 367, "symmetry": "A1u", "relative_intensity": null, "raman_active": false, "kinetic_energy": "O 99%", "motion": "stretches Bi–O"}, {"frequency_cm-1": 406, "symmetry": "Eu (⊥ c)", "relative_intensity": 20, "raman_active": false, "kinetic_energy": "O 99%", "motion": "stretches Bi–O"}, {"frequency_cm-1": 407, "symmetry": "Eu (⊥ c)", "relative_intensity": 8, "raman_active": false, "kinetic_energy": "O 99%", "motion": "stretches Bi–O"}, {"frequency_cm-1": 418, "symmetry": "Eg", "relative_intensity": null, "raman_active": true, "kinetic_energy": "O 99%", "motion": "stretches Bi–O"}, {"frequency_cm-1": 420, "symmetry": "Eg", "relative_intensity": null, "raman_active": true, "kinetic_energy": "O 99%", "motion": "stretches Bi–O"}, {"frequency_cm-1": 443, "symmetry": "A2g", "relative_intensity": null, "raman_active": false, "kinetic_energy": "O 99%", "motion": "stretches Bi–O"}, {"frequency_cm-1": 456, "symmetry": "A2u (∥ c)", "relative_intensity": 1, "raman_active": false, "kinetic_energy": "O 99%", "motion": "stretches Bi–O"}, {"frequency_cm-1": 461, "symmetry": "A1g", "relative_intensity": null, "raman_active": true, "kinetic_energy": "O 96%", "motion": "stretches Bi–O"}, {"frequency_cm-1": 461, "symmetry": "A1u", "relative_intensity": null, "raman_active": false, "kinetic_energy": "O 96%", "motion": "stretches Bi–O"}, {"frequency_cm-1": 474, "symmetry": "A2g", "relative_intensity": null, "raman_active": false, "kinetic_energy": "O 92%", "motion": "stretches Bi–O"}, {"frequency_cm-1": 530, "symmetry": "A2g", "relative_intensity": null, "raman_active": false, "kinetic_energy": "O 99%", "motion": "stretches Bi–O"}, {"frequency_cm-1": 541, "symmetry": "A1g", "relative_intensity": null, "raman_active": true, "kinetic_energy": "O 99%", "motion": "stretches Bi–O"}, {"frequency_cm-1": 566, "symmetry": "A2u (∥ c)", "relative_intensity": 4, "raman_active": false, "kinetic_energy": "O 98%", "motion": "stretches Bi–O"}, {"frequency_cm-1": 587, "symmetry": "A1u", "relative_intensity": null, "raman_active": false, "kinetic_energy": "O 96%", "motion": "stretches Bi–O"}]}}, "ground_state": {"method": "r²SCAN", "program": "dft", "energy_above_hull_meV_per_atom": 111, "magnetic_order": "none"}, "notes_on_the_results": {"notes": ["No line or strength counts as a value, since the structure is unstable.", "The Born charges, as means over directions and each element's atoms, are 4.49 for La, 4.29 for Bi and −2.90 for O. A line's dipole needn't follow from the mean Born charges, since their principal values run from −3.84 to −1.69 for O.", "An imaginary frequency means that in r²SCAN the crystal would distort along that vibration. Moving the atoms along the vibration at 35i cm⁻¹ would lower the space group to P3c1.", "The remaining notes are on the crystal's structure and ground state.", "Another structure of this formula, one from the Materials Project in space group C2, lies 53 meV per atom below the crystal.", "The ground state's band edges weren't searched for again with spin–orbit coupling, so its gap with that may be too wide.", "Without spin–orbit coupling, a wide gap in r²SCAN of an oxide of Bi is typically within about 10% of the measured edge of absorption."]}, "run_times": {"this_property": ["r²SCAN DFPT Γ-point phonons, permittivity and Born charges with their ground state (30 atoms, 36 k-points, further k-points of its own for the field's response): 1.8 min on 16 vCPUs (AMD EPYC).", "r²SCAN DFPT Γ-point phonons with their ground state (30 atoms, 144 k-points): 4.2 min on 16 vCPUs (AMD EPYC).", "Together these used 95 vCPU-minutes."]}}